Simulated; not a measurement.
{"formula": "MnPd15Zn4", "space_group": "P4/mmm", "property": "relaxed structure and formation energy", "method": {"name": "r²SCAN", "program": "dft", "known_error": "On magnetic metals in our tests, it missed measured formation enthalpies by 0.08 eV per atom and volumes by 2% on average. Its competing phases and elements may have used any of our builds. Put on one zero, their energies agreed within 0.13 meV per atom in nine of ten, but about one magnetic run in fifty ended in another state."}, "notes": ["A learned potential took the relaxation's first steps, and DFT finished it. No distortion of lower symmetry was looked for, except any that an order of spins or orbitals brings, so the crystal may be unstable against one.", "The hull is built from a list of measured and predicted phases of these elements, in the same method. Most of those were relaxed by a learned potential and then loosely by DFT, which in a few left the potential's cell as it was.", "In our tests the cohesive energies of 22 transition metals missed by 0.4 eV per atom on average, and a compound carries its elements' errors in proportion.", "The states at the Fermi level are averaged over about 0.1 eV.", "A label such as Pd1 counts that element's sites, in the structure's order.", "The formation energy is relative to antiferromagnetic δ-Mn (lower in r²SCAN than its usual form), fcc Pd (ferromagnetic in r²SCAN, unlike the real metal; the moments lower that metal by about 10 meV per Pd atom) and hcp Zn.", "Our list of phases has no other structure of this formula, so none was compared.", "r²SCAN can give a metal moments that are too large, or that the real one lacks, and can choose the wrong order."], "caution": "Some of these results are doubtful; see the notes after them.", "values": {"formation_energy_eV_per_atom": -0.326, "energy_above_hull_meV_per_atom": 41, "cohesive_energy_eV_per_atom": 3.86, "band_gap_eV": 0.0, "states_at_fermi_level_per_eV_per_atom": 0.99, "unenhanced_sommerfeld_coefficient_mJ_per_K2_per_mol_of_atoms": 2.33, "density_g_per_cm3": 10.89, "volume_Å3_per_atom": 14.58, "magnetic_order": "ferromagnetic", "kind_of_order_is_decided_in_this_method": false, "net_moment_μB_per_formula_unit": 5.22, "dimensions_of_bonding": 3, "is_polar": false, "nearest_neighbours_Å": {"Pd–Pd": 2.73, "Pd–Zn": 2.73, "Mn–Pd": 2.74}, "neighbours": {"Mn": "12 Pd (4 at 2.74 and 8 at 2.76 Å) [cuboctahedron]", "Pd1": "4 Mn at 2.74 Å and 8 Pd at 2.76 Å [cuboctahedron]", "Pd2, Pd3, Pd4 and Pd6": "8 Pd at 2.73 to 2.75 Å and 4 Zn at 2.73 to 2.74 Å [cuboctahedron]", "Pd5": "8 Pd (2 at 2.73, 4 at 2.74 and 2 at 2.76 Å), 2 Zn at 2.75 Å and 2 Mn at 2.76 Å [cuboctahedron]", "Zn1 and Zn2": "12 Pd at 2.73 to 2.75 Å [cuboctahedron]"}, "shortest_distances_of_other_pairs_Å": {"Zn–Zn": 3.85, "Mn–Mn": 3.88, "Mn–Zn": 3.92}, "lowest_mixture_of_other_formulas": [{"formula": "Pd2Zn", "space_group": "Pnma", "share_of_atoms": 0.6, "formation_energy_eV_per_atom": -0.48, "structure_is_from": "the Materials Project"}, {"formula": "MnPd7", "space_group": "Fm-3m", "share_of_atoms": 0.4, "formation_energy_eV_per_atom": -0.198, "structure_is_from": "OQMD"}], "energy_above_that_mixture_meV_per_atom": 41}, "structure": {"cell": {"a": 3.877, "c": 19.398}, "sites": [["Mn", "1a", 0, 0, 0], ["Pd", "1c", 0.5, 0.5, 0], ["Pd", "2e", 0, 0.5, 0.5], ["Pd", "2h", 0.5, 0.5, 0.2005], ["Pd", "2h", 0.5, 0.5, 0.4004], ["Pd", "4i", 0, 0.5, 0.1012], ["Pd", "4i", 0, 0.5, 0.3008], ["Zn", "2g", 0, 0, 0.2019], ["Zn", "2g", 0, 0, 0.4002]], "relaxed_in": "r²SCAN", "before_relaxation": {"source": "a calculated one from the Alexandria database", "space_group": "P4/mmm", "cell": {"a": 3.913, "c": 19.599}, "sites": [["Mn", "1a", 0, 0, 0], ["Pd", "1c", 0.5, 0.5, 0], ["Pd", "2e", 0, 0.5, 0.5], ["Pd", "2h", 0.5, 0.5, 0.1997], ["Pd", "2h", 0.5, 0.5, 0.4002], ["Pd", "4i", 0, 0.5, 0.1], ["Pd", "4i", 0, 0.5, 0.3002], ["Zn", "2g", 0, 0, 0.2011], ["Zn", "2g", 0, 0, 0.4]]}}, "notes_on_the_results": {"notes": ["The magnetic order is undecided, since the lowest states are too close to rank with confidence."]}, "run_times": {"relaxation_and_ground_state": ["The learned potential PET-OMat, first guess at the structure, which DFT may not use (20 atoms): 10 s on 4 vCPUs (AMD EPYC).", "r²SCAN single point (20 atoms, 32 k-points, spin-polarised): 37 s on 4 vCPUs (Intel Xeon).", "r²SCAN single point, 13 runs (spin-polarised): from 15 s (20 atoms, 162 k-points, light settings) to 4.8 min (80 atoms, 32 k-points, light settings) on 16 vCPUs (Intel Xeon), summing to 17 min.", "r²SCAN relaxation (20 atoms, 128 k-points, spin-polarised, 5 steps): 22 s on 16 vCPUs (Intel Xeon).", "r²SCAN single point with band energies (20 atoms, 784 k-points, bands at 111 k-points, spin-polarised): 2.7 min on 16 vCPUs (Intel Xeon).", "Together these used 5.4 vCPU-hours."]}}